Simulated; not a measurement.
{"formula": "NaBr", "space_group": "Fm-3m", "property": "the optical frequencies, with the atoms that move in each", "method": {"name": "lattice dynamics at Γ, starting from the crystal as relaxed in revPBE", "program": "our DFT code", "run_in": "revPBE", "as_run": ["Our DFT code calculated the vibrations at Γ by perturbation theory in revPBE, for the relaxed crystal."], "in_general": "The harmonic frequencies at the zone centre of the primitive cell are calculated in the ground state's own method and magnetic order, for a metal or an insulator. They leave out the longitudinal shift, anharmonicity and the rest of the zone, so they can't show that a crystal is stable. Against 15 or more crystals' measurements, r²SCAN's and HSE06's highest frequency was typically 2 or 3% off, more if soft. Our DFT code gives the force constants, or VASP the forces on displaced atoms, from which our own scripts take them. The scripts impose the crystal's symmetry and the acoustic sum rule, and find the modes."}, "notes": ["Our DFT code calculated the vibrations at Γ by perturbation theory in revPBE, for the relaxed crystal."], "values": {"lowest_optical_vibration_at_Γ_in_cm⁻¹": 105, "highest_vibration_at_Γ_without_the_longitudinal_shift_in_cm⁻¹": 105}, "structure": {"cell": {"a": 6.174}, "sites": [["Na", "4a", 0, 0, 0], ["Br", "4b", 0.5, 0.5, 0.5]], "relaxed_in": "revPBE", "starting_structure": "a measured one from the Crystallography Open Database"}, "notes_on_the_results": {"notes": ["Optical vibrations at Γ in cm⁻¹: 105 (×3). Its kinetic energy is 78% Na and 22% Br. In a polar crystal these are the transverse frequencies.", "Each element's frequency in cm⁻¹, if one of its atoms moved in every primitive cell, all in step, with the other atoms held, as a root mean square over sites and directions: Na 93 and Br 50. The root mean square of all the frequencies at Γ, with the three acoustic ones as zero, is 74 cm⁻¹."]}, "run_times": {"this_calculation": ["Our DFT code, revPBE DFPT Γ-point phonons with their ground state (2 atoms, 6×6×6 k-mesh): 2 s on 4 vCPUs (Intel Xeon)."]}}